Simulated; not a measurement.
{"formula": "Sc4Pd3Cu", "space_group": "P4/mmm", "property": "surface energy and work function", "of": {"face": "(0 0 1)", "terminations": ["Sc, with Pd at 1.64 Å, Sc at 3.28 Å, Pd at 4.89 Å, Sc at 6.57 Å and Cu at 8.16 Å beneath it as cut", "Pd, with Sc at 1.68 Å and Cu at 3.27 Å beneath it as cut"]}, "method": {"name": "r²SCAN on a slab", "program": "dft", "known_error": "In our r²SCAN tests, work functions were 0.2 eV too low on average and up to 0.7 (37 faces of 16 crystals), and five elements' mean surface energies within 21% of measurement; compounds' are untested."}, "notes": ["The surface stress is rough: in our test on one face of a metal, it went from 0.8 to 1.9 N/m with the mesh and the thickness.", "The cut breaks 36.9 Sc–Pd (2.83 Å), 9.2 Pd–Pd (3.25 Å) and 9.2 Sc–Sc (3.29 Å) bonds per nm², for the two new faces together.", "The slab's two sides differ, so its energy and stress are their means, and any pair of numbers is in the order of the terminations.", "The slab is bare and stoichiometric. A learned potential (PET-OMat) chose its cut and starting positions, from which r²SCAN relaxed it, with its middle held. A reconstruction may have been missed, and no other thickness was tried."], "structure": {"cell": {"a": 3.291, "c": 13.032}, "sites": [["Sc", "2g", 0, 0, 0.126], ["Sc", "2g", 0, 0, 0.3782], ["Pd", "1c", 0.5, 0.5, 0], ["Pd", "2h", 0.5, 0.5, 0.2494], ["Cu", "1d", 0.5, 0.5, 0.5]], "relaxed_in": "r²SCAN", "starting_structure": "a calculated one from the Alexandria database", "slab": {"atoms": 8, "thickness_A": 13.0, "surface_cell": {"a": 3.29, "b": 3.29, "gamma": 90.0}}}, "values": {"mean_surface_energy_J_per_m2": 1.65, "work_function_eV": [3.63, 4.26], "mean_tensile_surface_stress_averaged_over_directions_N_per_m": 0.7, "outer_atoms_move_out_from_slab_middle_A": [{"Sc": -0.07}, {"Pd": -0.29}]}, "ground_state": {"method": "r²SCAN", "program": "dft", "energy_above_hull_meV_per_atom": 0, "magnetic_order": "none"}, "notes_on_the_results": {"notes": ["Another cut of this face gives 1.73 J/m², as the mean of its two sides."]}, "run_times": {"this_property": ["The learned potential PET-OMat, first guess at the structure, which DFT may not use (8 atoms): 10 s on 4 vCPUs (AMD EPYC).", "The learned potential PET-OMat, screening and relaxations of candidate slabs, 4 runs (at most 112 atoms): from 35 s (1 face) to 3.5 min (15 faces) on 16 vCPUs (AMD EPYC), summing to 5.6 min.", "r²SCAN relaxation in a fixed cell (40 atoms, 24 k-points, cell with vacuum, 4 steps): 2.4 min on 4 vCPUs (Intel Xeon Platinum 8488C).", "r²SCAN single point, 2 runs: 48 s (8 atoms, 1,680 k-points) and 6.1 min (40 atoms, 60 k-points, cell with vacuum) on 4 vCPUs.", "r²SCAN relaxation in a fixed cell, 2 runs (8 atoms, 121 k-points, cell with vacuum): 33 s (4 steps) and 44 s (6 steps) on 4 vCPUs (Intel Xeon).", "r²SCAN relaxation in a fixed cell, 3 runs (32 atoms, 33 k-points, cell with vacuum, 4 steps): 44 to 68 s each on 16 vCPUs (Intel Xeon), summing to 2.6 min.", "r²SCAN single point, 4 runs (8 atoms): from 35 s (1,445 k-points) to 73 s (1,700 k-points) on 4 vCPUs (Intel Xeon), summing to 3.3 min.", "r²SCAN single point, 3 runs (32 atoms, 85 k-points, cell with vacuum): 92 s to 3.0 min each on 16 vCPUs (Intel Xeon), summing to 6.1 min.", "Together these used 4.7 vCPU-hours.", "These runs were for 6 cuts of its faces together."]}}